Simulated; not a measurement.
{"formula": "Li2CrP2O7", "space_group": "P2_1", "property": "effective masses", "method": {"name": "r²SCAN+U without spin–orbit coupling or phonons, as the bare bands' conductivity masses, averaged over each edge's carriers at 300 K", "program": "The DFT code and BoltzTraP2 26.3.1"}, "notes": ["A carrier's mass is the harmonic mean over directions.", "The distance to the next band is the least at one k-point, among the states within 0.1 eV of the edge.", "A density-of-states mass is that of one band with both spins which would hold as many carriers.", "The moments are held in their order, which a real crystal may have lost at 300 K. Another order, even of nearly the same energy, can halve or double a heavy mass.", "Values are capped at 50 mₑ. A heavier mass is only rough, and the interpolation's noise can make it far too light.", "These masses can depend strongly on the U, and with the same U two codes differed by a quarter in one of our tests. Real carriers in such a crystal may hop as small polarons, which are left out.", "Coordinates of k are in the reciprocal axes of the conventional cell.", "The remaining notes are on the crystal's structure and ground state.", "In our tests on oxides, the gap in r²SCAN with a U missed measured ones by 0.5 eV on average, and was about as often too wide as too narrow.", "r²SCAN+U can choose the wrong magnetic order, or give one to a crystal that really has none."], "caution": "Some of these results are doubtful; see the notes after them.", "structure": {"cell": {"a": 5.279, "b": 8.479, "c": 7.025, "beta": 110.07}, "sites": [["Li", "2a", 0.0864, 0, 0.3655], ["Li", "2a", 0.26, 0.824, 0.0988], ["Cr", "2a", 0.042, 0.1422, 0.7323], ["P", "2a", 0.3264, 0.4378, 0.0706], ["P", "2a", 0.3328, 0.3423, 0.4783], ["O", "2a", 0.1283, 0.3567, 0.8824], ["O", "2a", 0.1379, 0.4762, 0.4713], ["O", "2a", 0.2037, 0.5941, 0.1042], ["O", "2a", 0.2233, 0.1868, 0.526], ["O", "2a", 0.3323, 0.3188, 0.2511], ["O", "2a", 0.3836, 0.873, 0.383], ["O", "2a", 0.3921, 0.9532, 0.934]], "relaxed_in": "r²SCAN+U (U = 1 eV on Cr)", "starting_structure": "a calculated one from the Materials Project"}, "values": {"electron_mass_mₑ": 6.6, "electron_masses_by_direction_mₑ": {"along b": 4.0, "along c": 5.3, "normal to the bc plane": "over 50"}, "electron_density_of_states_mass_mₑ": 4.5, "effective_density_of_conduction_states_at_300_K_per_cm3": 2.4e+20, "conduction_bottom_at": "zone-boundary point k = (0.5, 0, −0.5)", "distance_to_the_next_conduction_band_of_its_spin_eV": 0.1, "distance_to_the_conduction_bottom_of_the_other_spin_eV": 0.75, "hole_mass_mₑ": 10, "hole_masses_by_direction_mₑ": {"at 8° from the normal to the bc plane": 6.0, "along b": 9.1, "at 8° from c": 49}, "hole_density_of_states_mass_mₑ": 7.0, "effective_density_of_valence_states_at_300_K_per_cm3": 4.7e+20, "valence_top_at": "zone-boundary point k = (0.5, 0, −0.5)", "distance_to_the_next_valence_band_of_its_spin_eV": 0.0, "distance_to_the_valence_top_of_the_other_spin_eV": 2.62}, "ground_state": {"method": "r²SCAN+U", "program": "dft", "energy_above_hull_meV_per_atom": 45, "magnetic_order": "ferromagnetic", "kind_of_order_is_decided_in_this_method": false}, "notes_on_the_results": {"notes": ["Electrons, whose edge lies at the zone-boundary point k = (0.5, 0, −0.5): 3.98 mₑ along b, 5.33 along c and 74 normal to the bc plane, with a harmonic mean of 6.63. Their density-of-states mass, that of one band with both spins which would hold as many carriers as all their valleys do, is 4.50 mₑ. At the edge's own wavevector, the next band of its spin lies 0.29 eV higher. Among the states within 0.1 eV of the edge, that vertical distance falls to about 0.10 eV. The other spin's edge lies about 0.75 eV higher.", "The gap of these bands, 2.55 eV, is well under HSE06's, 4.40, but HSE06 can overstate the gaps of such compounds, so either may be the nearer.", "The remaining notes are on the crystal's structure and ground state.", "Another structure of this formula, one from the Materials Project in space group C2/c, lies 23 meV per atom below the crystal.", "The magnetic order is undecided, since the lowest states are too close to rank with confidence.", "The gap depends on the order: in r²SCAN+U and on the same k-points, another state, with opposed spins and no net moment, has a gap that is 0.12 eV wider."], "on_the_method": {"known_error": "We have no test on magnets or on bands as narrow as its electrons' and holes', whose masses depend strongly on the functional and the U, and whose real carriers often hop as small polarons."}}, "run_times": {"this_property": ["r²SCAN+U single point with band energies, 6 runs (24 atoms, 144 k-points, spin-polarised): from 24 s (bands at 2 k-points) to 3.3 min (bands at 320 k-points) on 16 vCPUs (Intel Xeon), summing to 11 min.", "BoltzTraP2, band interpolation and Boltzmann transport (24 atoms, 4 bands, 463 irreducible k-points): 5 s on 4 vCPUs (AMD EPYC).", "Together these used 3.0 vCPU-hours."]}}